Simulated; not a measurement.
{"formula": "AlSb", "space_group": "F-43m", "property": "relaxed structure and ground state", "method": {"name": "RPBE", "program": "dft", "in_general": "The crystal is relaxed with density functional theory in a plane-wave PAW code, using RPBE, a GGA functional, with spin. DFT starts from a learned potential's guess (PET-MAD or PET-OMat) where that lies near the starting structure, and from the starting structure too where the guess goes far. A few collinear magnetic orders are tried wherever a moment survives, and the relaxation keeps the starting symmetry unless such an order lowers it. All this is at 0 K, for perfectly ordered crystals, without zero-point energy, spin–orbit coupling, a Hubbard U or long-range dispersion forces."}, "structure": {"cell": {"a": 6.277}, "sites": [["Al", "4a", 0, 0, 0], ["Sb", "4c", 0.25, 0.25, 0.25]], "relaxed_in": "RPBE", "starting_structure": "a measured one from the Crystallography Open Database", "before_relaxation": {"space_group": "F-43m", "cell": {"a": 6.126}, "sites": [["Al", "4a", 0, 0, 0], ["Sb", "4c", 0.25, 0.25, 0.25]]}}, "values": {"volume_Å3_per_atom": 30.92, "density_g_per_cm3": 3.99, "formation_energy_eV_per_atom": -0.195, "band_gap_eV": 1.2, "least_direct_gap_eV": 1.2, "magnetic_order": "none"}, "measured": ["Measured at an unlisted temperature: a = 6.135 Å (Wyckoff, Crystal Structures, volume 1, 1963; COD 9008832). The relaxed volume is 7.1% larger.", "The calculation began from the structure of COD 1010152 (Owen and Preston, Proceedings of the Physical Society of London, 1923, doi:10.1088/1478-7814/36/1/339)."], "notes_on_the_results": {"notes": ["Relaxed AlSb: space group F-43m, 2 atoms in the primitive cell, 30.92 Å³ per atom, 3.99 g/cm³", "Neighbours: Al has 4 Sb at 2.72 Å [tetrahedron]. Sb has 4 Al at 2.72 Å [tetrahedron].", "Formation energy: −0.195 eV per atom, from fcc Al (space group Fm-3m) and rhombohedral Sb (space group R-3m).", "Magnetism: no moments survive from a start with parallel spins.", "Band gap (RPBE): 1.20 eV, direct, at Γ."]}, "run_times": {"this_calculation": ["RPBE single point, 2 runs (2 atoms): 1 s (9×9×9 k-mesh) and 2 s (6×6×6 k-mesh, spin-polarised) on 4 vCPUs (Intel Xeon).", "RPBE relaxation (2 atoms, 6×6×6 k-mesh, 5 steps): 3 s on 4 vCPUs (Intel Xeon).", "RPBE single point with band energies, 2 runs (2 atoms, 5×5×5 k-mesh): 1 s (bands at 12 k-points) and 2 s (bands at 45 k-points) on 4 vCPUs (Intel Xeon).", "Together these used 36 vCPU-seconds."]}}